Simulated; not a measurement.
{"formula": "NaMgNpCl6", "space_group": "P-31c", "property": "magnetic ground state among collinear orders", "method": {"name": "r²SCAN+U (U = 1 eV on Np)", "program": "dft", "known_error": "Our tests don't give its error for the magnetic order of a compound of Np or Pu, and it can choose the wrong order, or give one to a crystal that really has none."}, "notes": ["The moments are spins alone, and a site's is that within a sphere whose radius is about 0.4 of its atom's shortest bond.", "The values with spin–orbit coupling rest on a further run, with no atom moved and the spins started along c. All the others leave it out. A small change in an actinide's spin doesn't show that the coupling matters little.", "The moments on neptunium are the spins alone, without the orbital moment, which opposes the spin and is usually as large or larger. The real moments on neptunium, and their order, may be quite different, or they may vanish.", "This is the lowest state found from six collinear starts.", "With spin–orbit coupling a gap in r²SCAN+U is usually too narrow, so it needn't be nearer the real one than the gap without."], "caution": "Some of these results are doubtful; see the notes after them.", "structure": {"cell": {"a": 6.811, "c": 12.037}, "sites": [["Na", "2b", 0, 0, 0], ["Mg", "2c", "1/3", "2/3", 0.25], ["Np", "2d", "2/3", "1/3", 0.25], ["Cl", "12i", 0.0282, 0.3642, 0.1313]], "relaxed_in": "r²SCAN+U (U = 1 eV on Np)", "starting_structure": "a calculated one from the Alexandria database"}, "values": {"magnetic_order": "ferromagnetic", "kind_of_order_is_decided_in_this_method": false, "net_moment_μB_per_formula_unit": 4.0, "magnetisation_T": 0.19, "site_moments_μB": {"Np": 3.71}, "with_spin_orbit": {"sizes_of_spin_moments_μB": {"Np": 3.58}, "net_spin_moment_μB_per_formula_unit": 3.88}, "without_it_on_the_same_k_points": {"sizes_of_spin_moments_μB": {"Np": 3.71}, "net_spin_moment_μB_per_formula_unit": 4.0}}, "ground_state": {"method": "r²SCAN+U", "program": "dft", "energy_above_hull_meV_per_atom": 50}, "notes_on_the_results": {"notes": ["The lowest orders that were compared lie within 1 meV per magnetic atom of each other, so in this method the crystal would order only below about 10 K, if at all, unless other pairs of spins couple more strongly.", "The magnetic order is undecided, since the lowest states are too close to rank with confidence. One of them has opposed spins and no net moment, and the values are for another.", "The electrons with a U may settle in several states, and this is the lowest that a search found in this cell."]}}